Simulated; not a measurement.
{"formula": "SrLaCuAlO5", "space_group": "Pbcm", "property": "magnetic ground state among collinear orders", "method": {"name": "r²SCAN", "program": "dft", "known_error": "On insulators without a U in our tests, it told rightly whether a magnet has a net moment or is an antiferromagnet in 124 of 135, missed measured ordered moments by 0.4 μB on average, and gave an order to 9 of 22 that really have none. Its competing phases and elements may have used any of our builds. Put on one zero, their energies agreed within 0.13 meV per atom in nine of ten, but about one magnetic run in fifty ended in another state."}, "notes": ["The moments are spins alone, and a site's is that within a sphere whose radius is about 0.4 of its atom's shortest bond."], "caution": "Some of these results are doubtful; see the notes after them.", "values": {"magnetic_order": "antiferromagnetic", "kind_of_order_is_decided_in_this_method": true, "net_moment_μB_per_formula_unit": 0.0, "site_moments_μB": {"Cu": [0.5, -0.5]}, "list_of_orders": [{"order": "the ground state's order (spins opposed in all of the Cu–Cu pairs at 3.84 Å, all at 3.91 Å and none at 7.98 Å)", "energy_meV_per_magnetic_atom": -74}, {"order": "spins opposed in all of the Cu–Cu pairs at 3.84 Å, all at 3.91 Å and all at 7.98 Å", "energy_meV_per_magnetic_atom": -71}, {"order": "spins opposed in all of the Cu–Cu pairs at 3.84 Å, none at 3.91 Å and all at 7.98 Å", "energy_meV_per_magnetic_atom": -20}, {"order": "spins opposed in all of the Cu–Cu pairs at 3.84 Å, none at 3.91 Å and none at 7.98 Å", "energy_meV_per_magnetic_atom": -19.1}, {"order": "no moments", "energy_meV_per_magnetic_atom": 0}]}, "structure": {"cell": {"a": 7.952, "b": 11.031, "c": 5.435}, "sites": [["Sr", "4d", 0.2591, 0.0965, 0.25], ["La", "4d", 0.1913, 0.6338, 0.25], ["Cu", "4d", 0.0225, 0.3735, 0.25], ["Al", "4d", 0.4946, 0.3415, 0.25], ["O", "4a", 0, 0, 0], ["O", "4c", 0.0308, 0.25, 0], ["O", "4c", 0.4365, 0.25, 0], ["O", "4d", 0.2851, 0.8557, 0.25], ["O", "4d", 0.3783, 0.4746, 0.25]], "relaxed_in": "r²SCAN", "starting_structure": "a calculated one from the Materials Project"}, "ground_state": {"method": "r²SCAN", "program": "dft", "energy_above_hull_meV_per_atom": 34}, "notes_on_the_results": {"notes": ["By their coarse meshes of k-points, the list's energies can be several meV off.", "In a separate calculation of its elastic constants at 0 K, a strain lowered the structure's energy, so it came out mechanically unstable. These values are for it undistorted.", "Spins are opposed in all of the Cu–Cu pairs at 3.85 Å and in all at 3.91 Å. The spins form alternating (001) layers, 2.7 Å apart. The pairs that O bridges at over 140° are Cu–O–Cu at 3.85 Å (176°) and 3.91 Å (180°), all opposed.", "This is the lowest state found from 18 collinear starts. The list's distances and energies, per Cu, are from rougher runs with fewer k-points, on the structure relaxed from parallel spins. With the two compared states relaxed and with the full k-points, this state lies 80 meV per Cu below the state without moments. The list leaves out further states, from −13.1 up. In the list, the state at 0 is a metal.", "Without a U, the gap in r²SCAN of a compound with moments on an open d shell can be several times too narrow."]}}